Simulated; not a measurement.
{"material": "amorphous SiO₂/largely crystalline HfO₂ with an oxide layer of 50% Sr and 50% Zr", "family": "dipole layers between amorphous silica and largely crystalline hafnia", "design": {"dopant": "Zr", "codopant": "Sr", "share": 50}, "added_cations_1e14_per_cm2": {"Sr": 3.63, "Zr": 3.63}, "method": "Learned potentials made this structure. NEP89 quenched the two films, and PET-MAD relaxed them, and then, with every mass set to 25 u, melted the middle of the stack at 5000 K, held it at 3200 K for 4.5 ps, cooled it to 1400 K in 9 ps and then to 100 K, and relaxed it. r²SCAN at 500 eV (PAW, Γ point, dipole correction) then relaxed it for up to 12 steps, towards 0.12 eV/Å. Atoms tagged 0 stayed where the potentials put them, and those tagged 2 moved as one body. The undoped stacks' and crystalline oxides' values were calculated beforehand in the DFT code, with the same PAW files. A threshold shift is the vacuum step of a blank, which is the same stack with a layer of HfO₂, less this stack's.", "check_against_measurements": "This method missed its check: for six elements, differences between mean shifts were 0.32 V off, where 0.25 was allowed and predicting no change gives 0.44. That supports a large change's direction, and not its size. The other quantities are unchecked. Measured with Sr alone, in other stacks: the most negative of five caps of unknown dose (Kirsch et al., Applied Physics Letters, 2008), whose shifts were 0.25 to 0.6 V in size (Sivasubramani et al., VLSI Symposium 2007). No measured shift was compared for Zr.", "limits": "There is no silicon channel, gate metal or fixed charge, and the layer was put at the interface by hand. The potentials have no explicit long-range electrostatics. PET-MAD's energies favour large dipoles more than r²SCAN's do, so it probably exaggerates differences between layers. The slab's free faces can set its gap. The melt's height is fixed by an assumed volume for each oxide, which the added thickness mostly repeats.", "note": "This is one small glass. Its step scatters from glass to glass by 0.6 to 1.2 V, depending on the layer, so only the mean of many is a prediction. A state's shares are as the DFT code divides it among the atoms, and another division would give other shares.", "zero_of_the_shifts": "The blank only adds HfO₂ to HfO₂, which should shift nothing, yet its vacuum step lies 0.26 ± 0.05 V from that of the stack with no layer, for an unknown cause. So the zero of these shifts is unsure by about that much, and those from the blank were mostly more negative than the measured ones.", "threshold_shift_of_all_cells_V": {"mean": -0.602, "standard_error": 0.078, "cells": 128, "mean_from_the_stack_with_no_layer": -0.338}, "r2SCAN": {"vacuum_step_hafnia_less_silica_eV": 0.244, "slab_gap_eV": 3.827, "highest_filled_state_shares": {"O": 0.95, "Si": 0.0, "Hf": 0.05, "Zr": 0.0, "Sr": 0.0}, "lowest_empty_state_shares": {"O": 0.68, "Si": 0.19, "Hf": 0.0, "Zr": 0.07, "Sr": 0.04}, "threshold_shift_V": -1.64, "largest_force_left_eV_per_angstrom": 0.07, "dopants": {"Sr": {"effective_coordination_number": 4.24, "oxygen_bond_angstrom": 2.483, "share_of_its_oxygens_on_Si": 0.37, "share_of_its_oxygens_on_Hf": 0.53}, "Zr": {"effective_coordination_number": 4.64, "oxygen_bond_angstrom": 2.038, "share_of_its_oxygens_on_Si": 0.25, "share_of_its_oxygens_on_Hf": 0.65}}, "Si_O_Si_bridges": 46, "oxygens_on_one_Si": 5, "O_O_bonds": 0}, "structure_from_the_learned_potentials": {"cell_angstrom": [10.5, 10.5, 29.0], "elements": "O O Si O Si O O O O O Si Si O O O O O O O Si O O Si O O O O O Si O O O O Si O Si O Si O O Si O O O Si O O O Si O Si Si Si Si Si O O O O O O O O O Si Si Si Si O Si O Si O O O Hf O O O O O O O Hf Hf O O O O O Hf Hf O O O O O O Hf Hf O O Hf O Hf O O Hf Hf O Hf Hf O O Hf O Hf O O Hf O O O O O O Hf O Hf O O Hf O O O Hf O Hf Hf O O Hf Hf O O O Zr Zr O O Sr Sr Zr Zr O Sr O O O O Sr O O O", "tags": "11101100100001111100010011001010101110101001101101000000001100000111111121221212111222211121221111211111122112211222122221212222112211121122211211111111111111111111", "positions_angstrom": [[1.967, 3.842, 12.229], [10.171, 4.59, 9.351], [2.029, 0.609, 9.422], [2.556, 7.418, 8.641], [3.071, 2.887, 13.016], [9.499, 2.636, 13.297], [2.048, 0.667, 7.814], [3.734, 3.728, 5.881], [1.683, 9.528, 9.818], [0.396, 8.59, 7.597], [4.088, 7.032, 8.291], [5.14, 9.681, 6.762], [4.251, 5.845, 7.203], [9.204, 2.758, 18.054], [4.928, 0.29, 12.048], [8.587, 2.078, 10.974], [0.165, 7.312, 9.776], [0.33, 5.642, 11.635], [7.866, 5.01, 7.492], [4.957, 4.532, 6.565], [5.914, 10.472, 7.963], [8.119, 0.088, 9.337], [1.022, 4.642, 8.454], [4.654, 8.32, 7.501], [6.116, 1.667, 10.2], [6.538, 8.735, 10.113], [7.579, 8.41, 7.792], [7.849, 2.363, 8.231], [8.129, 2.685, 12.448], [9.134, 9.117, 5.72], [2.265, 1.478, 13.026], [1.551, 3.405, 7.542], [7.003, 4.233, 9.89], [1.189, 8.236, 8.945], [7.228, 6.905, 12.168], [9.944, 5.942, 10.259], [2.959, 6.275, 11.693], [7.139, 3.821, 8.311], [5.488, 5.286, 11.637], [9.204, 5.132, 5.349], [1.859, 5.14, 11.287], [6.347, 9.361, 5.686], [3.873, 10.435, 6.089], [2.106, 4.894, 9.678], [6.547, 8.276, 11.682], [7.524, 7.031, 5.605], [7.732, 4.27, 12.411], [0.98, 1.512, 10.209], [2.306, 0.413, 6.231], [3.53, 0.954, 9.988], [7.704, 5.474, 5.943], [7.001, 9.549, 8.787], [0.225, 5.644, 5.736], [2.143, 3.384, 6.001], [7.676, 8.526, 6.167], [5.615, 3.677, 7.782], [6.231, 4.824, 5.536], [2.024, 1.841, 5.497], [4.774, 6.643, 9.665], [6.985, 1.697, 13.083], [0.423, 7.21, 5.28], [0.58, 5.734, 7.33], [1.295, 9.807, 5.565], [1.266, 4.502, 5.172], [0.193, 8.676, 6.005], [4.516, 6.492, 11.258], [7.134, 5.324, 11.222], [7.671, 1.598, 9.68], [8.406, 6.086, 10.421], [6.201, 0.245, 13.088], [4.294, 2.746, 11.919], [4.705, 1.491, 10.961], [9.233, 6.784, 21.994], [2.5, 2.909, 17.693], [7.483, 9.537, 23.767], [5.736, 8.248, 23.388], [3.999, 8.087, 19.906], [2.237, 4.264, 21.804], [7.503, 8.52, 16.296], [3.987, 1.854, 23.826], [0.4, 8.156, 19.407], [5.815, 0.166, 18.408], [5.862, 5.524, 18.159], [9.239, 3.006, 23.392], [0.484, 0.42, 22.293], [5.741, 4.256, 21.807], [0.489, 1.854, 23.821], [9.207, 0.116, 18.212], [0.401, 0.143, 20.178], [7.517, 5.376, 20.204], [9.234, 8.249, 23.386], [9.219, 9.313, 19.758], [3.98, 9.538, 23.762], [7.484, 7.097, 23.814], [4.013, 0.128, 20.156], [0.74, 5.395, 15.969], [4.02, 5.45, 20.052], [2.15, 5.515, 18.192], [7.485, 5.665, 22.287], [7.546, 1.493, 18.451], [0.226, 8.318, 16.493], [3.935, 5.572, 16.404], [5.765, 9.152, 19.722], [0.712, 0.73, 16.401], [2.24, 9.225, 19.724], [3.982, 7.099, 23.813], [3.985, 4.294, 23.759], [2.212, 4.078, 19.694], [0.344, 1.386, 18.333], [0.48, 9.54, 23.758], [3.983, 5.667, 22.287], [7.364, 6.86, 17.463], [9.212, 6.014, 18.13], [7.489, 1.852, 23.828], [3.985, 0.42, 22.3], [0.486, 4.295, 23.755], [4.03, 6.641, 18.314], [5.739, 9.507, 21.809], [2.236, 6.787, 21.99], [5.739, 3.002, 23.394], [2.238, 1.534, 22.005], [7.577, 8.176, 19.31], [5.734, 6.781, 21.997], [7.278, 0.901, 16.444], [2.232, 9.51, 21.804], [9.237, 4.259, 21.804], [2.238, 3.006, 23.39], [5.738, 1.531, 22.012], [4.018, 1.396, 18.479], [2.496, 8.104, 17.853], [9.236, 1.535, 22.008], [7.486, 0.418, 22.3], [2.174, 0.293, 18.472], [7.534, 0.153, 20.195], [3.949, 2.918, 19.885], [2.234, 8.251, 23.383], [0.452, 5.363, 20.18], [5.805, 4.098, 19.679], [0.484, 5.669, 22.282], [7.489, 4.293, 23.762], [9.229, 9.51, 21.807], [9.214, 4.307, 19.623], [0.54, 6.849, 17.727], [0.485, 7.099, 23.809], [4.907, 7.942, 11.927], [7.53, 5.658, 15.878], [0.388, 1.505, 12.17], [2.11, 9.685, 16.406], [3.972, 0.218, 16.681], [0.606, 2.892, 19.692], [5.817, 4.041, 15.944], [2.682, 9.432, 12.581], [2.409, 4.387, 16.259], [5.937, 9.901, 16.42], [2.57, 8.984, 14.747], [9.275, 10.066, 15.527], [5.719, 2.701, 18.021], [7.493, 2.937, 19.89], [5.624, 10.317, 14.478], [7.142, 9.537, 12.527], [9.322, 5.453, 14.386], [5.445, 8.094, 17.768], [0.162, 10.277, 12.71], [3.366, 3.499, 14.48]]}, "structure_after_r2SCAN": {"cell_angstrom": [10.5, 10.5, 29.0], "elements": "O O Si O Si O O O O O Si Si O O O O O O O Si O O Si O O O O O Si O O O O Si O Si O Si O O Si O O O Si O O O Si O Si Si Si Si Si O O O O O O O O O Si Si Si Si O Si O Si O O O Hf O O O O O O O Hf Hf O O O O O Hf Hf O O O O O O Hf Hf O O Hf O Hf O O Hf Hf O Hf Hf O O Hf O Hf O O Hf O O O O O O Hf O Hf O O Hf O O O Hf O Hf Hf O O Hf Hf O O O Zr Zr O O Sr Sr Zr Zr O Sr O O O O Sr O O O", "tags": "11101100100001111100010011001010101110101001101101000000001100000111111121221212111222211121221111211111122112211222122221212222112211121122211211111111111111111111", "positions_angstrom": [[2.007, 3.81, 12.218], [10.171, 4.573, 9.337], [2.027, 0.594, 9.412], [2.556, 7.418, 8.641], [3.113, 2.76, 12.865], [9.514, 2.594, 13.256], [2.048, 0.667, 7.814], [3.734, 3.728, 5.881], [1.669, 9.523, 9.817], [0.396, 8.59, 7.597], [4.088, 7.032, 8.291], [5.14, 9.681, 6.762], [4.251, 5.845, 7.203], [9.334, 2.34, 17.796], [4.994, 0.248, 11.917], [8.597, 2.037, 10.951], [0.184, 7.292, 9.773], [0.352, 5.596, 11.619], [7.866, 5.01, 7.492], [4.957, 4.532, 6.565], [5.914, 10.472, 7.963], [8.152, 0.065, 9.305], [1.022, 4.642, 8.454], [4.654, 8.32, 7.501], [6.142, 1.648, 10.103], [6.524, 8.733, 10.093], [7.579, 8.41, 7.792], [7.849, 2.363, 8.231], [8.139, 2.656, 12.42], [9.134, 9.117, 5.72], [2.285, 1.366, 12.836], [1.551, 3.405, 7.542], [7.008, 4.236, 9.876], [1.189, 8.236, 8.945], [7.231, 6.88, 12.124], [9.96, 5.924, 10.256], [2.98, 6.247, 11.675], [7.139, 3.821, 8.311], [5.502, 5.255, 11.615], [9.204, 5.132, 5.349], [1.887, 5.109, 11.283], [6.347, 9.361, 5.686], [3.873, 10.435, 6.089], [2.11, 4.874, 9.67], [6.569, 8.259, 11.657], [7.524, 7.031, 5.605], [7.762, 4.236, 12.362], [0.975, 1.508, 10.174], [2.306, 0.413, 6.231], [3.556, 0.887, 9.894], [7.704, 5.474, 5.943], [7.001, 9.549, 8.787], [0.225, 5.644, 5.736], [2.143, 3.384, 6.001], [7.676, 8.526, 6.167], [5.615, 3.677, 7.782], [6.231, 4.824, 5.536], [2.024, 1.841, 5.497], [4.776, 6.632, 9.658], [6.973, 1.682, 13.041], [0.423, 7.21, 5.28], [0.58, 5.734, 7.33], [1.295, 9.807, 5.565], [1.266, 4.502, 5.172], [0.193, 8.676, 6.005], [4.536, 6.467, 11.256], [7.149, 5.314, 11.212], [7.702, 1.571, 9.649], [8.426, 6.072, 10.403], [6.219, 0.208, 13.016], [4.296, 2.709, 11.733], [4.737, 1.436, 10.841], [9.364, 6.328, 21.724], [2.639, 2.488, 17.451], [7.614, 9.081, 23.497], [5.867, 7.792, 23.117], [4.136, 7.649, 19.67], [2.368, 3.808, 21.534], [7.568, 8.101, 15.973], [4.118, 1.398, 23.556], [0.528, 7.736, 19.197], [5.955, -0.25, 18.127], [5.998, 5.111, 17.907], [9.37, 2.549, 23.122], [0.616, -0.036, 22.023], [5.872, 3.8, 21.537], [0.62, 1.398, 23.551], [9.331, -0.309, 17.932], [0.502, -0.274, 19.911], [7.645, 4.932, 19.928], [9.365, 7.793, 23.116], [9.347, 8.898, 19.494], [4.111, 9.082, 23.492], [7.615, 6.64, 23.544], [4.159, -0.324, 19.872], [0.871, 5.018, 15.786], [4.158, 4.995, 19.792], [2.294, 5.092, 17.972], [7.616, 5.209, 22.017], [7.675, 1.065, 18.181], [0.297, 7.878, 16.315], [4.067, 5.229, 16.175], [5.889, 8.733, 19.457], [0.849, 0.31, 16.151], [2.38, 8.787, 19.474], [4.113, 6.642, 23.543], [4.116, 3.838, 23.489], [2.35, 3.624, 19.444], [0.469, 0.959, 18.094], [0.612, 9.084, 23.488], [4.114, 5.211, 22.017], [7.462, 6.464, 17.22], [9.313, 5.596, 17.868], [7.62, 1.396, 23.558], [4.117, -0.036, 22.029], [0.618, 3.839, 23.485], [4.164, 6.218, 18.081], [5.87, 9.051, 21.539], [2.367, 6.331, 21.719], [5.87, 2.546, 23.124], [2.369, 1.078, 21.735], [7.712, 7.763, 19.021], [5.866, 6.325, 21.727], [7.407, 0.471, 16.164], [2.364, 9.054, 21.534], [9.368, 3.803, 21.534], [2.369, 2.55, 23.12], [5.869, 1.075, 21.742], [4.136, 0.962, 18.216], [2.611, 7.667, 17.625], [9.367, 1.079, 21.738], [7.618, -0.039, 22.03], [2.28, -0.132, 18.241], [7.662, -0.281, 19.92], [4.078, 2.455, 19.64], [2.365, 7.794, 23.113], [0.574, 4.934, 19.885], [5.93, 3.659, 19.414], [0.615, 5.213, 22.012], [7.621, 3.837, 23.492], [9.36, 9.054, 21.537], [9.335, 3.872, 19.357], [0.654, 6.413, 17.558], [0.616, 6.643, 23.539], [4.936, 7.921, 11.911], [7.632, 5.268, 15.643], [0.352, 1.408, 12.13], [2.183, 9.237, 16.193], [4.05, -0.296, 16.478], [0.739, 2.457, 19.441], [5.93, 3.671, 15.686], [2.774, 9.381, 12.472], [2.541, 4.035, 16.081], [6.044, 9.492, 16.169], [2.526, 8.553, 14.484], [9.388, 9.661, 15.312], [5.828, 2.281, 17.744], [7.606, 2.491, 19.617], [5.529, 10.2, 14.318], [7.206, 9.525, 12.466], [9.505, 5.248, 14.299], [5.564, 7.683, 17.519], [0.092, 10.189, 12.659], [3.525, 3.212, 14.336]]}, "run_times": ["melt and quench of 2 cells with the learned potential PET-MAD, 64 runs (164 atoms): 3,184 to 4,962 s each on 4 vCPUs (AMD EPYC, Intel Xeon).", "r²SCAN relaxation, 128 runs (164 atoms): 120 to 1,260 s each on 16 vCPUs (AMD EPYC, Intel Xeon).", "HSE06 single point, 4 runs (164 atoms): 461 to 1,024 s each on 16 vCPUs (AMD EPYC, Intel Xeon)."]}